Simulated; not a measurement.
{"formula": "ZnP2S6", "space_group": "C2/c", "property": "spin–orbit splittings at the band edges", "method": {"name": "r²SCAN with spin–orbit coupling", "program": "dft", "known_error": "In our tests on 11 semiconductors with no atom heavier than tellurium, r²SCAN's split-off energies were typically 5% under the measured ones (in Carrier and Wei, arXiv:cond-mat/0403409), while its gaps are usually too narrow, and its spin splittings have had only one test against measurement (Sakano et al., arXiv:1205.3005)."}, "notes": ["The bands, and so the gap, were made self-consistent with spin–orbit coupling, with no atom moved.", "The crystal has an inversion, which with time reversal keeps every level twofold, so no band's spins are split.", "Coordinates of k are in the reciprocal axes of the conventional cell.", "The remaining notes are on the crystal's structure and ground state.", "The gap in r²SCAN is typically 20 to 30% too narrow, by our tests."], "values": {"r²SCAN_gap_without_the_coupling_eV": 2.33, "r²SCAN_gap_with_the_coupling_eV": 2.33, "valence_top_at": "zone-boundary point k = (0, 1, 0)", "conduction_bottom_at": "zone-boundary point k = (0, 1, 0)", "valence_spin_splitting_meV": 0, "valence_spin_splitting_coefficient_α_eV_Å": 0, "conduction_spin_splitting_meV": 0, "conduction_spin_splitting_coefficient_α_eV_Å": 0}, "structure": {"cell": {"a": 12.508, "b": 12.54, "c": 5.671, "beta": 116.63}, "sites": [["Zn", "4e", 0, 0.2132, 0.25], ["P", "8f", 0.219, 0.4152, 0.3005], ["S", "8f", 0.1067, 0.0864, 0.5923], ["S", "8f", 0.1299, 0.2854, 0.1034], ["S", "8f", 0.1515, 0.44, 0.5793]], "relaxed_in": "r²SCAN", "starting_structure": "a calculated one from the Alexandria database"}, "ground_state": {"method": "r²SCAN", "program": "dft", "energy_above_hull_meV_per_atom": 45, "magnetic_order": "none"}, "notes_on_the_results": {"notes": ["Without the coupling, neither edge is a threefold level that lies clear of the other bands, so no split-off energy is given."]}, "run_times": {"this_property": ["r²SCAN+SOC single point with band energies (18 atoms, 24 k-points, with a search for the band edges over many further k-points): 18 s on 16 vCPUs (AMD EPYC)."]}}